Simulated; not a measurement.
{"formula": "NaCuF2", "space_group": "R-3m", "property": "Bader charges", "method": {"name": "r²SCAN, with Bader's analysis of the density", "program": "our DFT code", "known_error": "In our tests on over 100 crystals, our DFT code's and VASP's mean charges of an element differed by 0.01 e in the median, and by about 0.3 e at most, in perchlorates, where our DFT code's match a calculation with all the electrons."}, "notes": ["A Bader charge is not an oxidation state: in a salt it's usually smaller, and in an alloy it also counts how the atoms share the space.", "Our own script averages the atoms' charges, and gives any maximum of the density on a bond between two like atoms of a non-metal or metalloid to those atoms.", "The remaining notes are on the crystal's structure and ground state.", "r²SCAN puts Cu's and Ag's filled d levels too high, so such a compound's gap is typically 1 to 2 eV too narrow, and can close."], "values": {"mean_charges_e": {"Na": 0.9, "Cu": 0.66, "F": -0.78}, "mean_basin_volumes_Å3": {"Na": 7.5, "Cu": 17.8, "F": 15.1}}, "structure": {"cell": {"a": 3.249, "c": 18.208}, "sites": [["Na", "3a", 0, 0, 0], ["Cu", "3b", 0, 0, 0.5], ["F", "6c", 0, 0, 0.4007]], "relaxed_in": "r²SCAN", "starting_structure": "a calculated one from the Alexandria database"}, "ground_state": {"method": "r²SCAN", "program": "our DFT code", "energy_above_hull_meV_per_atom": 100, "magnetic_order": "none"}, "run_times": {"this_property": ["Our DFT code, r²SCAN single point with Bader charges (4 atoms, 722 k-points): 8 s on 4 vCPUs (Intel Xeon)."]}}